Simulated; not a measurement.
{"material": "amorphous Hf₀.₇Ta₀.₃O₁.₈₄N₀.₂ on GaN", "family": "amorphous insulators on GaN and silicon carbide", "design": {"channel": "GaN", "host": "Hf", "guest": "Ta", "share": 0.3, "nitrogen": 0.1}, "what": "one periodic stack of amorphous Hf₀.₇Ta₀.₃O₁.₈₄N₀.₂ and GaN(0001), with two interfaces", "formula": "Ga120Hf24Ta10H18N128O70", "method": "Quenched from the melt with the learned potential PET-MAD, and partly relaxed in r²SCAN with the channel's inner planes held. The barriers use this stack's line-up, HSE06 edges for the channel, and dielectric-dependent PBE0 edges for the vibrating glass. The channel is two mirrored halves, whose backs are capped with hydrogen and face each other across a gap.", "check_against_measurements": {"summary": "Barriers for holes were compared with 18 photoemission values from three groups, mostly of simple oxides on GaN. A change of insulator within one group's values was 0.63 eV off, against 1.03 eV for predicting no change, but among the metal oxides alone it was hardly better than predicting no change. Barriers for electrons failed the same check (1.6 eV off, no better than no change), and oxynitrides, the interface's own dipole and the other properties are unchecked.", "properties": {"barrier for holes": {"bar": "missed, with an error in a change of 0.63 eV, where 0.5 was allowed and predicting no change gives 1.03", "least_change_taken_as_resolved": "0.65 eV"}}, "failed": {"barrier for electrons": "an error in a change of 1.63 eV, against a bar of 0.50 and 1.60 for predicting no change"}}, "known_limit": "Against 12 measured cases on GaN and SiC, ten of this method's conduction edges were within about 0.8 eV, as often high as low. MgO's was about 3 eV too low, and that of an oxide of Al and Ti 1.5 eV too high. So a change in the barrier for electrons between insulators was no better than predicting none.", "caveats": ["By our own rule, a cell is partly crystallised if its cations' strongest Bragg peak is over half a perfect crystal's. Glassy ones have 0.15 to 0.4 of it, and some lie between.", "The hybrid's gaps of these glasses can miss those of real films by about 2 eV either way. Silica's is 9.9 eV against a measured 8.9 (Afanas'ev and Stesmans, 2000), and MgO's barriers on GaN are 2.3 eV for holes and 0.1 for electrons, against a measured 1.2 and 2.8 (Supardan and colleagues, 2019)."], "against_photoemission": "This very pair wasn't compared. In the check's HfO₂ on GaN, the barrier for holes is 0.31 eV above the median of 2 series of measurements (whose values span 1.3 eV). Nitrogen moves the valence edge, and this design may miss by another amount.", "quench_ps": 13.8, "partly_crystallised": false, "strongest_bragg_peak_of_the_cations": 0.253, "barriers_ev": {"electrons": 0.991, "holes": 1.071}, "r2scan_gap_at_one_k_point_ev": 1.884, "largest_force_left_ev_angstrom": 0.074, "structure_from_learned_potential": {"lattice_angstrom": [[9.567, 5.524, 0.0], [-9.567, 5.524, 0.0], [0.0, 0.0, 44.468]], "sites_fractional": [["Ga", 0.993, 0.4949, 0.6289], ["Ga", 0.1661, 0.8354, 0.6301], ["Ga", 0.998, 0.9969, 0.6312], ["Ga", 0.1645, 0.3338, 0.6316], ["Ga", 0.3312, 0.6665, 0.6315], ["Ga", 0.3335, 0.1675, 0.6331], ["Ga", 0.5017, 0.5018, 0.6322], ["Ga", 0.6661, 0.8323, 0.6286], ["Ga", 0.4968, 0.001, 0.6287], ["Ga", 0.663, 0.3328, 0.6306], ["Ga", 0.833, 0.6691, 0.6335], ["Ga", 0.8288, 0.1626, 0.6309], ["N", 0.1624, 0.6649, 0.6168], ["N", 0.3314, 0.0024, 0.6159], ["N", 0.167, 0.1677, 0.6175], ["N", 0.3336, 0.4994, 0.6176], ["N", 0.497, 0.8323, 0.6162], ["N", 0.4975, 0.3339, 0.6171], ["N", 0.6656, 0.6653, 0.6163], ["N", 0.8331, 1.0, 0.6162], ["N", 0.6652, 0.1677, 0.6159], ["N", 0.8291, 0.5006, 0.6168], ["N", 0.9986, 0.8323, 0.6162], ["N", 0.9967, 0.3286, 0.6162], ["Ga", 0.1664, 0.6668, 0.5727], ["Ga", 0.3328, 0.0009, 0.5723], ["Ga", 0.1672, 0.1669, 0.5734], ["Ga", 0.3339, 0.4998, 0.5732], ["Ga", 0.4993, 0.8327, 0.5723], ["Ga", 0.4993, 0.3333, 0.5731], ["Ga", 0.6669, 0.6658, 0.5727], ["Ga", 0.8341, 0.0005, 0.5724], ["Ga", 0.667, 0.1673, 0.5722], ["Ga", 0.8325, 0.5007, 0.5728], ["Ga", 0.9995, 0.833, 0.5728], ["Ga", 1.0, 0.3322, 0.5724], ["N", 0.0, 0.5, 0.5582], ["N", 0.1667, 0.8333, 0.5582], ["N", 0.0, 0.0, 0.5582], ["N", 0.1667, 0.3333, 0.5582], ["N", 0.3333, 0.6667, 0.5582], ["N", 0.3333, 0.1667, 0.5582], ["N", 0.5, 0.5, 0.5582], ["N", 0.6667, 0.8333, 0.5582], ["N", 0.5, 0.0, 0.5582], ["N", 0.6667, 0.3333, 0.5582], ["N", 0.8333, 0.6667, 0.5582], ["N", 0.8333, 0.1667, 0.5582], ["Ga", 0.0, 0.5, 0.5141], ["Ga", 0.1667, 0.8333, 0.5141], ["Ga", 0.0, 0.0, 0.5141], ["Ga", 0.1667, 0.3333, 0.5141], ["Ga", 0.3333, 0.6667, 0.5141], ["Ga", 0.3333, 0.1667, 0.5141], ["Ga", 0.5, 0.5, 0.5141], ["Ga", 0.6667, 0.8333, 0.5141], ["Ga", 0.5, 0.0, 0.5141], ["Ga", 0.6667, 0.3333, 0.5141], ["Ga", 0.8333, 0.6667, 0.5141], ["Ga", 0.8333, 0.1667, 0.5141], ["N", 0.1667, 0.6667, 0.4998], ["N", 0.3333, 1.0, 0.4998], ["N", 0.1667, 0.1667, 0.4998], ["N", 0.3333, 0.5, 0.4998], ["N", 0.5, 0.8333, 0.4998], ["N", 0.5, 0.3333, 0.4998], ["N", 0.6667, 0.6667, 0.4998], ["N", 0.8333, 1.0, 0.4998], ["N", 0.6667, 0.1667, 0.4998], ["N", 0.8333, 0.5, 0.4998], ["N", 0.0, 0.8333, 0.4998], ["N", 1.0, 0.3333, 0.4998], ["Ga", 0.1667, 0.6667, 0.4557], ["Ga", 0.3333, 1.0, 0.4557], ["Ga", 0.1667, 0.1667, 0.4557], ["Ga", 0.3333, 0.5, 0.4557], ["Ga", 0.5, 0.8333, 0.4557], ["Ga", 0.5, 0.3333, 0.4557], ["Ga", 0.6667, 0.6667, 0.4557], ["Ga", 0.8333, 1.0, 0.4557], ["Ga", 0.6667, 0.1667, 0.4557], ["Ga", 0.8333, 0.5, 0.4557], ["Ga", 0.0, 0.8333, 0.4557], ["Ga", 1.0, 0.3333, 0.4557], ["N", 0.0, 0.5, 0.4414], ["N", 0.1667, 0.8333, 0.4414], ["N", 0.0, 0.0, 0.4414], ["N", 0.1667, 0.3333, 0.4414], ["N", 0.3333, 0.6667, 0.4414], ["N", 0.3333, 0.1667, 0.4414], ["N", 0.5, 0.5, 0.4414], ["N", 0.6667, 0.8333, 0.4414], ["N", 0.5, 0.0, 0.4414], ["N", 0.6667, 0.3333, 0.4414], ["N", 0.8333, 0.6667, 0.4414], ["N", 0.8333, 0.1667, 0.4414], ["Ga", 0.0, 0.5, 0.3973], ["Ga", 0.1667, 0.8333, 0.3973], ["Ga", 0.0, 0.0, 0.3973], ["Ga", 0.1667, 0.3333, 0.3973], ["Ga", 0.3333, 0.6667, 0.3973], ["Ga", 0.3333, 0.1667, 0.3973], ["Ga", 0.5, 0.5, 0.3973], ["Ga", 0.6667, 0.8333, 0.3973], ["Ga", 0.5, 0.0, 0.3973], ["Ga", 0.6667, 0.3333, 0.3973], ["Ga", 0.8333, 0.6667, 0.3973], ["Ga", 0.8333, 0.1667, 0.3973], ["N", 0.1667, 0.6667, 0.3829], ["N", 0.3333, 1.0, 0.3829], ["N", 0.1667, 0.1667, 0.3829], ["N", 0.3333, 0.5, 0.3829], ["N", 0.5, 0.8333, 0.3829], ["N", 0.5, 0.3333, 0.3829], ["N", 0.6667, 0.6667, 0.3829], ["N", 0.8333, 1.0, 0.3829], ["N", 0.6667, 0.1667, 0.3829], ["N", 0.8333, 0.5, 0.3829], ["N", 0.0, 0.8333, 0.3829], ["N", 1.0, 0.3333, 0.3829], ["H", 0.3333, 1.0, 0.36], ["H", 0.1667, 0.1667, 0.36], ["H", 0.3333, 0.5, 0.36], ["H", 0.5, 0.8333, 0.36], ["H", 0.6667, 0.6667, 0.36], ["H", 0.6667, 0.1667, 0.36], ["H", 0.8333, 0.5, 0.36], ["H", 0.0, 0.8333, 0.36], ["H", 1.0, 0.3333, 0.36], ["Ga", 0.0074, 0.4999, 0.9983], ["Ga", 0.1682, 0.8323, 0.0024], ["Ga", 0.9997, 0.9965, 0.002], ["Ga", 0.1686, 0.3289, 0.9999], ["Ga", 0.3367, 0.6651, 0.0], ["Ga", 0.3353, 0.1656, 0.003], ["Ga", 0.5056, 0.5013, 0.0004], ["Ga", 0.6689, 0.8321, 0.9996], ["Ga", 0.5004, 0.9933, 0.9987], ["Ga", 0.6727, 0.3329, 0.0018], ["Ga", 0.8366, 0.6666, 0.0001], ["Ga", 0.8362, 0.1657, 0.9982], ["N", 0.1708, 0.6655, 0.0145], ["N", 0.3371, 0.999, 0.0151], ["N", 0.1672, 0.1637, 0.015], ["N", 0.3355, 0.4971, 0.0139], ["N", 0.5023, 0.8301, 0.0144], ["N", 0.5049, 0.3342, 0.0148], ["N", 0.6708, 0.6682, 0.0149], ["N", 0.8332, 0.9991, 0.0143], ["N", 0.6679, 0.162, 0.0141], ["N", 0.8398, 0.5008, 0.0138], ["N", 0.0, 0.8315, 0.0159], ["N", 0.0027, 0.3305, 0.0142], ["Ga", 0.1671, 0.6658, 0.0583], ["Ga", 0.3344, 0.9996, 0.0587], ["Ga", 0.1663, 0.1666, 0.0589], ["Ga", 0.3336, 0.4997, 0.0581], ["Ga", 0.5005, 0.8332, 0.0582], ["Ga", 0.5013, 0.3343, 0.0588], ["Ga", 0.6676, 0.6676, 0.0584], ["Ga", 0.8328, 0.0002, 0.0582], ["Ga", 0.667, 0.1654, 0.058], ["Ga", 0.835, 0.5008, 0.0581], ["Ga", 0.9996, 0.8329, 0.0591], ["Ga", 1.0, 0.3327, 0.0578], ["N", 0.0, 0.5, 0.0728], ["N", 0.1667, 0.8333, 0.0728], ["N", 0.0, 0.0, 0.0728], ["N", 0.1667, 0.3333, 0.0728], ["N", 0.3333, 0.6667, 0.0728], ["N", 0.3333, 0.1667, 0.0728], ["N", 0.5, 0.5, 0.0728], ["N", 0.6667, 0.8333, 0.0728], ["N", 0.5, 0.0, 0.0728], ["N", 0.6667, 0.3333, 0.0728], ["N", 0.8333, 0.6667, 0.0728], ["N", 0.8333, 0.1667, 0.0728], ["Ga", 0.0, 0.5, 0.1168], ["Ga", 0.1667, 0.8333, 0.1168], ["Ga", 0.0, 0.0, 0.1168], ["Ga", 0.1667, 0.3333, 0.1168], ["Ga", 0.3333, 0.6667, 0.1168], ["Ga", 0.3333, 0.1667, 0.1168], ["Ga", 0.5, 0.5, 0.1168], ["Ga", 0.6667, 0.8333, 0.1168], ["Ga", 0.5, 0.0, 0.1168], ["Ga", 0.6667, 0.3333, 0.1168], ["Ga", 0.8333, 0.6667, 0.1168], ["Ga", 0.8333, 0.1667, 0.1168], ["N", 0.1667, 0.6667, 0.1312], ["N", 0.3333, 1.0, 0.1312], ["N", 0.1667, 0.1667, 0.1312], ["N", 0.3333, 0.5, 0.1312], ["N", 0.5, 0.8333, 0.1312], ["N", 0.5, 0.3333, 0.1312], ["N", 0.6667, 0.6667, 0.1312], ["N", 0.8333, 1.0, 0.1312], ["N", 0.6667, 0.1667, 0.1312], ["N", 0.8333, 0.5, 0.1312], ["N", 0.0, 0.8333, 0.1312], ["N", 1.0, 0.3333, 0.1312], ["Ga", 0.1667, 0.6667, 0.1752], ["Ga", 0.3333, 1.0, 0.1752], ["Ga", 0.1667, 0.1667, 0.1752], ["Ga", 0.3333, 0.5, 0.1752], ["Ga", 0.5, 0.8333, 0.1752], ["Ga", 0.5, 0.3333, 0.1752], ["Ga", 0.6667, 0.6667, 0.1752], ["Ga", 0.8333, 1.0, 0.1752], ["Ga", 0.6667, 0.1667, 0.1752], ["Ga", 0.8333, 0.5, 0.1752], ["Ga", 0.0, 0.8333, 0.1752], ["Ga", 1.0, 0.3333, 0.1752], ["N", 0.0, 0.5, 0.1896], ["N", 0.1667, 0.8333, 0.1896], ["N", 0.0, 0.0, 0.1896], ["N", 0.1667, 0.3333, 0.1896], ["N", 0.3333, 0.6667, 0.1896], ["N", 0.3333, 0.1667, 0.1896], ["N", 0.5, 0.5, 0.1896], ["N", 0.6667, 0.8333, 0.1896], ["N", 0.5, 0.0, 0.1896], ["N", 0.6667, 0.3333, 0.1896], ["N", 0.8333, 0.6667, 0.1896], ["N", 0.8333, 0.1667, 0.1896], ["Ga", 0.0, 0.5, 0.2336], ["Ga", 0.1667, 0.8333, 0.2336], ["Ga", 0.0, 0.0, 0.2336], ["Ga", 0.1667, 0.3333, 0.2336], ["Ga", 0.3333, 0.6667, 0.2336], ["Ga", 0.3333, 0.1667, 0.2336], ["Ga", 0.5, 0.5, 0.2336], ["Ga", 0.6667, 0.8333, 0.2336], ["Ga", 0.5, 0.0, 0.2336], ["Ga", 0.6667, 0.3333, 0.2336], ["Ga", 0.8333, 0.6667, 0.2336], ["Ga", 0.8333, 0.1667, 0.2336], ["N", 0.1667, 0.6667, 0.248], ["N", 0.3333, 1.0, 0.248], ["N", 0.1667, 0.1667, 0.248], ["N", 0.3333, 0.5, 0.248], ["N", 0.5, 0.8333, 0.248], ["N", 0.5, 0.3333, 0.248], ["N", 0.6667, 0.6667, 0.248], ["N", 0.8333, 1.0, 0.248], ["N", 0.6667, 0.1667, 0.248], ["N", 0.8333, 0.5, 0.248], ["N", 0.0, 0.8333, 0.248], ["N", 1.0, 0.3333, 0.248], ["H", 0.3333, 1.0, 0.271], ["H", 0.1667, 0.1667, 0.271], ["H", 0.3333, 0.5, 0.271], ["H", 0.5, 0.8333, 0.271], ["H", 0.6667, 0.6667, 0.271], ["H", 0.6667, 0.1667, 0.271], ["H", 0.8333, 0.5, 0.271], ["H", 0.0, 0.8333, 0.271], ["H", 1.0, 0.3333, 0.271], ["O", 0.7391, 0.4824, 0.8482], ["O", 0.076, 0.901, 0.7921], ["Ta", 0.7671, 0.5605, 0.7587], ["Hf", 0.8097, 0.3112, 0.6973], ["O", 0.4732, 0.1719, 0.7291], ["N", 0.2829, 0.768, 0.7756], ["Ta", 0.4731, 0.8271, 0.7582], ["O", 0.602, 0.8123, 0.7244], ["Hf", 0.4042, 0.5509, 0.8729], ["Hf", 0.1518, 0.1662, 0.6947], ["Hf", 0.6465, 0.064, 0.872], ["O", 0.6443, 0.1942, 0.9072], ["Ta", 0.6113, 0.3354, 0.8796], ["O", 0.562, 0.5175, 0.7343], ["O", 0.376, 0.682, 0.8443], ["N", 0.8433, 0.1582, 0.9548], ["O", 0.6788, 0.314, 0.9596], ["O", 0.9642, 0.7882, 0.8503], ["O", 0.669, 0.837, 0.9563], ["O", 0.9848, 0.9876, 0.9599], ["O", 0.599, 0.2012, 0.8528], ["Hf", 0.4856, 0.8237, 0.9291], ["O", 0.8144, 0.428, 0.8955], ["O", 0.4385, 0.2433, 0.9063], ["Hf", 0.3351, 0.004, 0.7003], ["Hf", 0.0152, 0.7773, 0.7024], ["Hf", 0.6142, 0.5112, 0.82], ["O", 0.193, 0.3276, 0.9577], ["O", 0.4946, 0.0255, 0.7793], ["O", 0.9576, 0.0653, 0.7902], ["O", 0.8422, 0.8279, 0.9152], ["N", 0.1601, 0.9782, 0.7256], ["O", 0.349, 0.1808, 0.9611], ["Hf", 0.109, 0.5935, 0.7602], ["Ta", 0.8512, 0.0136, 0.933], ["Hf", 0.9926, 0.2639, 0.7644], ["O", 0.5314, 0.5117, 0.6751], ["O", 0.1786, 0.8597, 0.6718], ["O", 0.2227, 0.3838, 0.8465], ["Hf", 0.6769, 0.6903, 0.6983], ["O", 0.8338, 0.7199, 0.7317], ["Hf", 0.6211, 0.9667, 0.6959], ["O", 0.1004, 0.6202, 0.8558], ["O", 0.6946, 0.9712, 0.9067], ["O", 0.4448, 0.9068, 0.8896], ["O", 0.1645, 0.0081, 0.9153], ["O", 0.4346, 0.4346, 0.7946], ["N", 0.8383, 0.6923, 0.675], ["Ta", 0.0231, 0.8427, 0.9333], ["O", 0.4339, 0.9028, 0.7227], ["O", 0.486, 0.995, 0.6704], ["O", 0.2919, 0.9014, 0.8391], ["Hf", 0.2431, 0.21, 0.9265], ["O", 0.1973, 0.2874, 0.7773], ["O", 0.9638, 0.3624, 0.7287], ["O", 0.1089, 0.1073, 0.8441], ["O", 0.7884, 0.1432, 0.6725], ["O", 0.6495, 0.5186, 0.9027], ["O", 0.805, 0.8986, 0.8316], ["O", 0.2893, 0.6458, 0.9006], ["Hf", 0.1283, 0.0724, 0.7621], ["O", 0.3437, 0.6593, 0.9577], ["N", 0.4806, 0.9745, 0.956], ["N", 0.3424, 0.1763, 0.6765], ["O", 0.6491, 0.9007, 0.7794], ["Ta", 0.2889, 0.7578, 0.8639], ["Hf", 0.0478, 0.2552, 0.8717], ["O", 0.7331, 0.6536, 0.79], ["O", 0.6555, 0.3253, 0.673], ["O", 0.8556, 0.1581, 0.8537], ["Ta", 0.671, 0.6487, 0.9311], ["Ta", 0.9845, 0.9308, 0.8261], ["O", 0.5698, 0.6141, 0.8489], ["O", 0.0105, 0.0068, 0.6723], ["O", 0.1346, 0.8298, 0.9625], ["O", 0.0177, 0.1295, 0.9074], ["Hf", 0.5117, 0.3417, 0.7019], ["O", 0.2999, 0.129, 0.7919], ["O", 0.4402, 0.6449, 0.7667], ["O", 0.3246, 0.3084, 0.7251], ["O", 0.068, 0.434, 0.7872], ["O", 0.3068, 0.6474, 0.672], ["O", 0.5312, 0.6757, 0.9087], ["O", 0.7213, 0.3962, 0.7284], ["O", 0.936, 0.594, 0.7733], ["Hf", 0.1873, 0.4881, 0.9339], ["O", 0.6486, 0.3815, 0.7837], ["O", 0.0362, 0.1462, 0.7326], ["O", 0.9695, 0.4482, 0.67], ["O", 0.457, 0.3367, 0.8486], ["Hf", 0.8565, 0.3392, 0.9328], ["O", 0.7957, 0.188, 0.7846], ["Ta", 0.7576, 0.021, 0.8087], ["Hf", 0.9277, 0.6062, 0.8701], ["Hf", 0.2977, 0.9387, 0.7963], ["O", 0.6017, 0.9678, 0.833], ["O", 0.1535, 0.3327, 0.6744], ["Hf", 0.1488, 0.5189, 0.6956], ["O", 0.0206, 0.3714, 0.9027], ["O", 0.2309, 0.4942, 0.7357], ["O", 0.7, 0.1351, 0.7258], ["O", 0.8367, 0.6837, 0.9583], ["O", 0.2743, 0.3828, 0.9028], ["O", 0.6644, 0.8348, 0.6704], ["O", 0.5443, 0.5291, 0.9599], ["Hf", 0.6272, 0.2115, 0.76], ["Hf", 0.291, 0.2746, 0.8208], ["N", 0.0875, 0.6495, 0.717], ["Ta", 0.3681, 0.4557, 0.7546], ["Hf", 0.5048, 0.1568, 0.9408], ["N", 0.0211, 0.4794, 0.9566], ["O", 0.0186, 0.7091, 0.907]]}, "structure_after_r2scan": {"lattice_angstrom": [[9.567, 5.524, 0.0], [-9.567, 5.524, 0.0], [0.0, 0.0, 44.468]], "sites_fractional": [["Ga", 0.9941, 0.4967, 0.6289], ["Ga", 0.1667, 0.8373, 0.6304], ["Ga", 0.9996, 0.9994, 0.6311], ["Ga", 0.1654, 0.3353, 0.6313], ["Ga", 0.3322, 0.6683, 0.6311], ["Ga", 0.3346, 0.1695, 0.6332], ["Ga", 0.503, 0.5039, 0.6321], ["Ga", 0.6673, 0.8347, 0.6287], ["Ga", 0.4978, 0.0025, 0.6287], ["Ga", 0.6639, 0.3343, 0.6306], ["Ga", 0.8344, 0.6716, 0.6335], ["Ga", 0.8299, 0.1649, 0.6309], ["N", 0.1632, 0.6669, 0.6169], ["N", 0.3323, 0.0038, 0.616], ["N", 0.1682, 0.1696, 0.6173], ["N", 0.3347, 0.5011, 0.6175], ["N", 0.4983, 0.8343, 0.6162], ["N", 0.4989, 0.336, 0.6171], ["N", 0.6665, 0.6676, 0.6163], ["N", 0.8343, 0.0021, 0.6163], ["N", 0.6661, 0.1693, 0.6159], ["N", 0.8301, 0.5022, 0.6169], ["N", 1.0, 0.8347, 0.6161], ["N", 0.9977, 0.3305, 0.6161], ["Ga", 0.1664, 0.6671, 0.5727], ["Ga", 0.3328, 0.001, 0.5725], ["Ga", 0.1673, 0.1671, 0.5733], ["Ga", 0.3339, 0.4999, 0.5732], ["Ga", 0.4995, 0.8331, 0.5724], ["Ga", 0.4994, 0.3335, 0.5731], ["Ga", 0.6669, 0.6661, 0.5728], ["Ga", 0.8342, 0.0008, 0.5725], ["Ga", 0.667, 0.1675, 0.5723], ["Ga", 0.8325, 0.5009, 0.5729], ["Ga", 0.9995, 0.8332, 0.5728], ["Ga", 0.9999, 0.3323, 0.5724], ["N", 0.0, 0.5, 0.5582], ["N", 0.1667, 0.8333, 0.5582], ["N", 0.0, 0.0, 0.5582], ["N", 0.1667, 0.3333, 0.5582], ["N", 0.3333, 0.6667, 0.5582], ["N", 0.3333, 0.1667, 0.5582], ["N", 0.5, 0.5, 0.5582], ["N", 0.6667, 0.8333, 0.5582], ["N", 0.5, 0.0, 0.5582], ["N", 0.6667, 0.3333, 0.5582], ["N", 0.8333, 0.6667, 0.5582], ["N", 0.8333, 0.1667, 0.5582], ["Ga", 0.0, 0.5, 0.5141], ["Ga", 0.1667, 0.8333, 0.5141], ["Ga", 0.0, 0.0, 0.5141], ["Ga", 0.1667, 0.3333, 0.5141], ["Ga", 0.3333, 0.6667, 0.5141], ["Ga", 0.3333, 0.1667, 0.5141], ["Ga", 0.5, 0.5, 0.5141], ["Ga", 0.6667, 0.8333, 0.5141], ["Ga", 0.5, 0.0, 0.5141], ["Ga", 0.6667, 0.3333, 0.5141], ["Ga", 0.8333, 0.6667, 0.5141], ["Ga", 0.8333, 0.1667, 0.5141], ["N", 0.1667, 0.6667, 0.4998], ["N", 0.3333, 1.0, 0.4998], ["N", 0.1667, 0.1667, 0.4998], ["N", 0.3333, 0.5, 0.4998], ["N", 0.5, 0.8333, 0.4998], ["N", 0.5, 0.3333, 0.4998], ["N", 0.6667, 0.6667, 0.4998], ["N", 0.8333, 1.0, 0.4998], ["N", 0.6667, 0.1667, 0.4998], ["N", 0.8333, 0.5, 0.4998], ["N", 0.0, 0.8333, 0.4998], ["N", 1.0, 0.3333, 0.4998], ["Ga", 0.1667, 0.6667, 0.4557], ["Ga", 0.3333, 1.0, 0.4557], ["Ga", 0.1667, 0.1667, 0.4557], ["Ga", 0.3333, 0.5, 0.4557], ["Ga", 0.5, 0.8333, 0.4557], ["Ga", 0.5, 0.3333, 0.4557], ["Ga", 0.6667, 0.6667, 0.4557], ["Ga", 0.8333, 1.0, 0.4557], ["Ga", 0.6667, 0.1667, 0.4557], ["Ga", 0.8333, 0.5, 0.4557], ["Ga", 0.0, 0.8333, 0.4557], ["Ga", 1.0, 0.3333, 0.4557], ["N", 0.0, 0.5, 0.4414], ["N", 0.1667, 0.8333, 0.4414], ["N", 0.0, 0.0, 0.4414], ["N", 0.1667, 0.3333, 0.4414], ["N", 0.3333, 0.6667, 0.4414], ["N", 0.3333, 0.1667, 0.4414], ["N", 0.5, 0.5, 0.4414], ["N", 0.6667, 0.8333, 0.4414], ["N", 0.5, 0.0, 0.4414], ["N", 0.6667, 0.3333, 0.4414], ["N", 0.8333, 0.6667, 0.4414], ["N", 0.8333, 0.1667, 0.4414], ["Ga", 0.0, 0.5, 0.3973], ["Ga", 0.1667, 0.8333, 0.3973], ["Ga", 0.0, 0.0, 0.3973], ["Ga", 0.1667, 0.3333, 0.3973], ["Ga", 0.3333, 0.6667, 0.3973], ["Ga", 0.3333, 0.1667, 0.3973], ["Ga", 0.5, 0.5, 0.3973], ["Ga", 0.6667, 0.8333, 0.3973], ["Ga", 0.5, 0.0, 0.3973], ["Ga", 0.6667, 0.3333, 0.3973], ["Ga", 0.8333, 0.6667, 0.3973], ["Ga", 0.8333, 0.1667, 0.3973], ["N", 0.1667, 0.6667, 0.3829], ["N", 0.3333, 1.0, 0.3829], ["N", 0.1667, 0.1667, 0.3829], ["N", 0.3333, 0.5, 0.3829], ["N", 0.5, 0.8333, 0.3829], ["N", 0.5, 0.3333, 0.3829], ["N", 0.6667, 0.6667, 0.3829], ["N", 0.8333, 1.0, 0.3829], ["N", 0.6667, 0.1667, 0.3829], ["N", 0.8333, 0.5, 0.3829], ["N", 0.0, 0.8333, 0.3829], ["N", 1.0, 0.3333, 0.3829], ["H", 0.3333, 1.0, 0.36], ["H", 0.1667, 0.1667, 0.36], ["H", 0.3333, 0.5, 0.36], ["H", 0.5, 0.8333, 0.36], ["H", 0.6667, 0.6667, 0.36], ["H", 0.6667, 0.1667, 0.36], ["H", 0.8333, 0.5, 0.36], ["H", 0.0, 0.8333, 0.36], ["H", 1.0, 0.3333, 0.36], ["Ga", 0.0054, 0.4998, 0.998], ["Ga", 0.166, 0.8323, 0.0022], ["Ga", 0.9972, 0.9963, 0.0019], ["Ga", 0.1673, 0.3296, 0.9998], ["Ga", 0.3348, 0.6654, 0.9997], ["Ga", 0.3334, 0.1659, 0.0028], ["Ga", 0.504, 0.5017, 0.0003], ["Ga", 0.6668, 0.8324, 0.9994], ["Ga", 0.4988, 0.9939, 0.9984], ["Ga", 0.6708, 0.3329, 0.0017], ["Ga", 0.8346, 0.6669, 0.9998], ["Ga", 0.8349, 0.1665, 0.998], ["N", 0.1692, 0.6658, 0.0143], ["N", 0.3349, 0.9991, 0.0149], ["N", 0.1653, 0.1639, 0.0147], ["N", 0.3344, 0.4977, 0.0138], ["N", 0.5006, 0.8304, 0.0141], ["N", 0.5032, 0.3345, 0.0147], ["N", 0.6694, 0.6688, 0.0147], ["N", 0.8312, 0.9993, 0.0143], ["N", 0.6668, 0.1627, 0.0141], ["N", 0.8379, 0.5011, 0.0136], ["N", 0.9982, 0.8317, 0.0158], ["N", 0.0018, 0.331, 0.0141], ["Ga", 0.1668, 0.6658, 0.0582], ["Ga", 0.3341, 0.9996, 0.0586], ["Ga", 0.1661, 0.1666, 0.0588], ["Ga", 0.3334, 0.4998, 0.058], ["Ga", 0.5002, 0.8331, 0.0581], ["Ga", 0.5011, 0.3343, 0.0587], ["Ga", 0.6675, 0.6677, 0.0583], ["Ga", 0.8323, 0.0002, 0.0581], ["Ga", 0.6668, 0.1653, 0.0579], ["Ga", 0.8348, 0.5008, 0.058], ["Ga", 0.9993, 0.8328, 0.059], ["Ga", 0.9998, 0.3328, 0.0578], ["N", 0.0, 0.5, 0.0728], ["N", 0.1667, 0.8333, 0.0728], ["N", 0.0, 0.0, 0.0728], ["N", 0.1667, 0.3333, 0.0728], ["N", 0.3333, 0.6667, 0.0728], ["N", 0.3333, 0.1667, 0.0728], ["N", 0.5, 0.5, 0.0728], ["N", 0.6667, 0.8333, 0.0728], ["N", 0.5, 0.0, 0.0728], ["N", 0.6667, 0.3333, 0.0728], ["N", 0.8333, 0.6667, 0.0728], ["N", 0.8333, 0.1667, 0.0728], ["Ga", 0.0, 0.5, 0.1168], ["Ga", 0.1667, 0.8333, 0.1168], ["Ga", 0.0, 0.0, 0.1168], ["Ga", 0.1667, 0.3333, 0.1168], ["Ga", 0.3333, 0.6667, 0.1168], ["Ga", 0.3333, 0.1667, 0.1168], ["Ga", 0.5, 0.5, 0.1168], ["Ga", 0.6667, 0.8333, 0.1168], ["Ga", 0.5, 0.0, 0.1168], ["Ga", 0.6667, 0.3333, 0.1168], ["Ga", 0.8333, 0.6667, 0.1168], ["Ga", 0.8333, 0.1667, 0.1168], ["N", 0.1667, 0.6667, 0.1312], ["N", 0.3333, 1.0, 0.1312], ["N", 0.1667, 0.1667, 0.1312], ["N", 0.3333, 0.5, 0.1312], ["N", 0.5, 0.8333, 0.1312], ["N", 0.5, 0.3333, 0.1312], ["N", 0.6667, 0.6667, 0.1312], ["N", 0.8333, 1.0, 0.1312], ["N", 0.6667, 0.1667, 0.1312], ["N", 0.8333, 0.5, 0.1312], ["N", 0.0, 0.8333, 0.1312], ["N", 1.0, 0.3333, 0.1312], ["Ga", 0.1667, 0.6667, 0.1752], ["Ga", 0.3333, 1.0, 0.1752], ["Ga", 0.1667, 0.1667, 0.1752], ["Ga", 0.3333, 0.5, 0.1752], ["Ga", 0.5, 0.8333, 0.1752], ["Ga", 0.5, 0.3333, 0.1752], ["Ga", 0.6667, 0.6667, 0.1752], ["Ga", 0.8333, 1.0, 0.1752], ["Ga", 0.6667, 0.1667, 0.1752], ["Ga", 0.8333, 0.5, 0.1752], ["Ga", 0.0, 0.8333, 0.1752], ["Ga", 1.0, 0.3333, 0.1752], ["N", 0.0, 0.5, 0.1896], ["N", 0.1667, 0.8333, 0.1896], ["N", 0.0, 0.0, 0.1896], ["N", 0.1667, 0.3333, 0.1896], ["N", 0.3333, 0.6667, 0.1896], ["N", 0.3333, 0.1667, 0.1896], ["N", 0.5, 0.5, 0.1896], ["N", 0.6667, 0.8333, 0.1896], ["N", 0.5, 0.0, 0.1896], ["N", 0.6667, 0.3333, 0.1896], ["N", 0.8333, 0.6667, 0.1896], ["N", 0.8333, 0.1667, 0.1896], ["Ga", 0.0, 0.5, 0.2336], ["Ga", 0.1667, 0.8333, 0.2336], ["Ga", 0.0, 0.0, 0.2336], ["Ga", 0.1667, 0.3333, 0.2336], ["Ga", 0.3333, 0.6667, 0.2336], ["Ga", 0.3333, 0.1667, 0.2336], ["Ga", 0.5, 0.5, 0.2336], ["Ga", 0.6667, 0.8333, 0.2336], ["Ga", 0.5, 0.0, 0.2336], ["Ga", 0.6667, 0.3333, 0.2336], ["Ga", 0.8333, 0.6667, 0.2336], ["Ga", 0.8333, 0.1667, 0.2336], ["N", 0.1667, 0.6667, 0.248], ["N", 0.3333, 1.0, 0.248], ["N", 0.1667, 0.1667, 0.248], ["N", 0.3333, 0.5, 0.248], ["N", 0.5, 0.8333, 0.248], ["N", 0.5, 0.3333, 0.248], ["N", 0.6667, 0.6667, 0.248], ["N", 0.8333, 1.0, 0.248], ["N", 0.6667, 0.1667, 0.248], ["N", 0.8333, 0.5, 0.248], ["N", 0.0, 0.8333, 0.248], ["N", 1.0, 0.3333, 0.248], ["H", 0.3333, 1.0, 0.271], ["H", 0.1667, 0.1667, 0.271], ["H", 0.3333, 0.5, 0.271], ["H", 0.5, 0.8333, 0.271], ["H", 0.6667, 0.6667, 0.271], ["H", 0.6667, 0.1667, 0.271], ["H", 0.8333, 0.5, 0.271], ["H", 0.0, 0.8333, 0.271], ["H", 1.0, 0.3333, 0.271], ["O", 0.7342, 0.4844, 0.848], ["O", 0.0728, 0.9053, 0.7919], ["Ta", 0.766, 0.5656, 0.7588], ["Hf", 0.8109, 0.3168, 0.6974], ["O", 0.4746, 0.1769, 0.7289], ["N", 0.2827, 0.7738, 0.7748], ["Ta", 0.4746, 0.8323, 0.7582], ["O", 0.6021, 0.8168, 0.7244], ["Hf", 0.3973, 0.5518, 0.8721], ["Hf", 0.1532, 0.1718, 0.6948], ["Hf", 0.639, 0.0638, 0.8715], ["O", 0.6383, 0.1945, 0.9068], ["Ta", 0.6056, 0.3361, 0.8792], ["O", 0.5628, 0.5224, 0.7344], ["O", 0.3676, 0.682, 0.8436], ["N", 0.8396, 0.1582, 0.9547], ["O", 0.6747, 0.313, 0.9596], ["O", 0.9593, 0.7886, 0.8499], ["O", 0.6646, 0.8365, 0.9561], ["O", 0.978, 0.9855, 0.96], ["O", 0.593, 0.2022, 0.8523], ["Hf", 0.4812, 0.8243, 0.9286], ["O", 0.8091, 0.4288, 0.8953], ["O", 0.4324, 0.2433, 0.9061], ["Hf", 0.3365, 0.0079, 0.7005], ["Hf", 0.0163, 0.7816, 0.7029], ["Hf", 0.6128, 0.5196, 0.8201], ["O", 0.1898, 0.3283, 0.9576], ["O", 0.4924, 0.0306, 0.7793], ["O", 0.9563, 0.0728, 0.7905], ["O", 0.8372, 0.8273, 0.915], ["N", 0.1619, 0.9834, 0.7258], ["O", 0.345, 0.1802, 0.961], ["Hf", 0.1078, 0.5972, 0.76], ["Ta", 0.8463, 0.0138, 0.9327], ["Hf", 0.9918, 0.268, 0.7643], ["O", 0.5331, 0.5158, 0.6748], ["O", 0.1781, 0.8646, 0.6719], ["O", 0.2184, 0.3867, 0.8461], ["Hf", 0.6775, 0.6946, 0.6982], ["O", 0.8336, 0.7242, 0.7315], ["Hf", 0.6231, 0.9725, 0.6961], ["O", 0.092, 0.6164, 0.8552], ["O", 0.691, 0.9727, 0.9062], ["O", 0.4393, 0.9055, 0.8894], ["O", 0.1577, 0.0081, 0.9154], ["O", 0.4337, 0.4385, 0.7949], ["N", 0.8391, 0.6949, 0.675], ["Ta", 0.0177, 0.8415, 0.9334], ["O", 0.4372, 0.9092, 0.7227], ["O", 0.4876, 0.9987, 0.6703], ["O", 0.2866, 0.8999, 0.8388], ["Hf", 0.2401, 0.2105, 0.9263], ["O", 0.1976, 0.2929, 0.7771], ["O", 0.9659, 0.3694, 0.7288], ["O", 0.1054, 0.1107, 0.8444], ["O", 0.7898, 0.1482, 0.6724], ["O", 0.6452, 0.5198, 0.9026], ["O", 0.8018, 0.9009, 0.8308], ["O", 0.2824, 0.6428, 0.9], ["Hf", 0.1273, 0.076, 0.7622], ["O", 0.3388, 0.659, 0.9574], ["N", 0.4802, 0.9763, 0.9558], ["N", 0.3441, 0.1806, 0.6765], ["O", 0.6516, 0.91, 0.7789], ["Ta", 0.2802, 0.7559, 0.8638], ["Hf", 0.0439, 0.2559, 0.8714], ["O", 0.7344, 0.66, 0.7905], ["O", 0.6563, 0.3289, 0.6729], ["O", 0.8508, 0.1605, 0.8536], ["Ta", 0.6653, 0.6495, 0.9309], ["Ta", 0.9816, 0.9338, 0.8262], ["O", 0.5658, 0.6207, 0.8489], ["O", 0.0146, 0.0135, 0.672], ["O", 0.1312, 0.8295, 0.9622], ["O", 0.01, 0.1283, 0.907], ["Hf", 0.5133, 0.3466, 0.7021], ["O", 0.2981, 0.1335, 0.7923], ["O", 0.4402, 0.6494, 0.7668], ["O", 0.3263, 0.3142, 0.7249], ["O", 0.0702, 0.4385, 0.7869], ["O", 0.3083, 0.6509, 0.6716], ["O", 0.5257, 0.6755, 0.9085], ["O", 0.723, 0.4028, 0.7285], ["O", 0.9363, 0.5998, 0.7729], ["Hf", 0.183, 0.4874, 0.9335], ["O", 0.6473, 0.3873, 0.7836], ["O", 0.0373, 0.1511, 0.7326], ["O", 0.9713, 0.4513, 0.6699], ["O", 0.4543, 0.3434, 0.8491], ["Hf", 0.8522, 0.3402, 0.9324], ["O", 0.7946, 0.1944, 0.7845], ["Ta", 0.7577, 0.028, 0.8089], ["Hf", 0.9223, 0.6067, 0.8698], ["Hf", 0.2961, 0.9421, 0.7961], ["O", 0.5982, 0.9702, 0.8326], ["O", 0.1555, 0.3361, 0.6738], ["Hf", 0.1515, 0.5232, 0.6955], ["O", 0.0136, 0.3691, 0.9027], ["O", 0.2325, 0.498, 0.7352], ["O", 0.7014, 0.1423, 0.7258], ["O", 0.833, 0.6838, 0.9581], ["O", 0.2659, 0.3805, 0.9021], ["O", 0.6658, 0.8394, 0.6704], ["O", 0.5396, 0.5281, 0.9598], ["Hf", 0.6268, 0.2166, 0.7604], ["Hf", 0.2887, 0.2785, 0.8207], ["N", 0.0921, 0.6556, 0.7164], ["Ta", 0.3682, 0.4599, 0.7547], ["Hf", 0.5012, 0.1572, 0.9406], ["N", 0.0167, 0.4797, 0.9562], ["O", 0.0165, 0.712, 0.9063]]}, "definitions": "The barrier for holes is the channel's valence edge less the insulator's, and that for electrons is the insulator's conduction edge less the channel's. By our own rule, the glass's valence edge passes over one filled level for every 20 anions, which in oxides usually puts it 0.2 to 0.7 eV under the highest, and with nitrogen can put it further. Its conduction edge passes over up to as many empty levels that are spread over fewer than ten atoms.", "run_times": ["r²SCAN and HSE06 on the channel's crystal (4 atoms): 11 s on 16 vCPUs (Intel Xeon).", "melt, quench and vibrations of the glass with PET-MAD, 6 runs (101 atoms): 1,751 to 3,455 s each on 4 vCPUs (AMD EPYC).", "r²SCAN relaxation of the glass in the DFT code, 6 runs (101 atoms): 184 to 347 s each on 16 vCPUs (Intel Xeon).", "levels of the glass in the DFT code, once with HSE06 and twice with dielectric-dependent PBE0, 6 runs (101 atoms): 477 to 1,176 s each on 16 vCPUs (Intel Xeon).", "melt and quench of the insulator on the channel with PET-MAD, 10 runs (280 atoms): 1,127 to 1,305 s each on 16 vCPUs (AMD EPYC).", "r²SCAN relaxation of the stack in the DFT code, 10 runs (370 atoms): 447 to 1,596 s each on 16 vCPUs (Intel Xeon)."]}